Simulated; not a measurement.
{"formula": "Tl2V5O13", "space_group": "I4mm", "property": "effective masses", "method": {"name": "r²SCAN+U without spin–orbit coupling or phonons, as the bare bands' conductivity masses, averaged over each edge's carriers at 300 K", "program": "The DFT code and BoltzTraP2 26.3.1"}, "notes": ["A carrier's mass is the harmonic mean over directions.", "The distance to the next band is the least at one k-point, among the states within 0.1 eV of the edge.", "The moments are held in their order, which a real crystal may have lost at 300 K. Another order, even of nearly the same energy, can halve or double a heavy mass.", "Values are capped at 50 mₑ. A heavier mass is only rough, and the interpolation's noise can make it far too light.", "These masses can depend strongly on the U, and with the same U two codes differed by a quarter in one of our tests. Real carriers in such a crystal may hop as small polarons, which are left out.", "The remaining notes are on the crystal's structure and ground state.", "r²SCAN+U can choose the wrong magnetic order, or give one to a crystal that really has none.", "A U can give moments to a compound with one d electron that really has none, as it does the metal SrVO₃, and VO₂, whose ions really pair."], "caution": "Some of these results are doubtful; see the notes after them.", "structure": {"cell": {"a": 7.782, "c": 10.732}, "sites": [["Tl", "4b", 0, 0.5, 0], ["V", "2a", 0, 0, 0.0905], ["V", "8c", 0.2222, 0.2222, 0.7508], ["O", "2a", 0, 0, 0.9411], ["O", "8c", 0.1685, 0.1685, 0.1397], ["O", "8c", 0.2158, 0.2158, 0.3863], ["O", "8d", 0.2719, 0, 0.7271]], "relaxed_in": "r²SCAN+U (U = 1 eV on V)", "starting_structure": "a calculated one from the Open Quantum Materials Database"}, "values": {"electron_mass_mₑ": 3.4, "electron_masses_by_direction_mₑ": {"in the ab plane": 2.3, "along c": "over 50"}, "electron_density_of_states_mass_mₑ": 5.8, "effective_density_of_conduction_states_at_300_K_per_cm3": 3.5e+20, "distance_to_the_next_conduction_band_of_its_spin_eV": 0.12, "hole_mass_mₑ": 42, "hole_masses_by_direction_mₑ": {"in the ab plane": 29, "along c": "over 50"}, "hole_density_of_states_mass_mₑ": 14, "effective_density_of_valence_states_at_300_K_per_cm3": 1.4e+21, "distance_to_the_next_valence_band_of_its_spin_eV": 1.78}, "ground_state": {"method": "r²SCAN+U", "program": "dft", "energy_above_hull_meV_per_atom": 9, "magnetic_order": "antiferromagnetic"}, "notes_on_the_results": {"notes": ["Electrons: 2.28 mₑ in the ab plane and 310 along c, with a harmonic mean of 3.41. Their density-of-states mass, with all bands and valleys, is 5.85 mₑ. At the edge's own wavevector, the next band of its spin lies 0.24 eV higher. Among the states within 0.1 eV of the edge, that vertical distance falls to about 0.12 eV.", "Holes: 28.7 mₑ in the ab plane and 610 along c, with a harmonic mean of 42.0. Their density-of-states mass, with all bands and valleys, is 14.3 mₑ. At the edge's own wavevector, the next band of its spin lies 1.88 eV lower. Among the states within 0.1 eV of the edge, that vertical distance falls to about 1.78 eV.", "The gap of these bands, 1.43 eV, is well under HSE06's, 2.56, but HSE06 can overstate the gaps of such compounds, so either may be the nearer.", "The magnetic cell is twice as large as the crystal's primitive cell. That folds the bands, so the next band can be the same one, brought from another wavevector."], "on_the_method": {"known_error": "We have no test on magnets or on bands as narrow as its electrons' and holes', whose masses depend strongly on the functional and the U, and whose real carriers often hop as small polarons."}}, "run_times": {"this_property": ["r²SCAN+U single point with band energies, 5 runs (40 atoms, 72 k-points, spin-polarised): from 71 s (bands at 26 k-points) to 9.2 min (bands at 320 k-points) on 16 vCPUs (Intel Xeon), summing to 24 min.", "BoltzTraP2, band interpolation and Boltzmann transport (40 atoms, 18 bands, 163 irreducible k-points): 4 s on 4 vCPUs (AMD EPYC).", "Together these used 6.3 vCPU-hours."]}}